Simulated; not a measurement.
{"formula": "CaNi2(AsO4)2", "space_group": "R-3", "property": "dielectric response", "method": {"name": "r²SCAN+U (U = 2.4 eV on Ni) finite displacements for the vibrations and the Born charges, by forces and Berry phases, and HSE06 perturbation theory for the electronic permittivity, at 0 K, in its magnetic order and averaged over that order's domains", "program": "dft", "known_error": "In our tests of this method on magnetic insulators in which HSE06 gave a value, most of them with a U, the electronic permittivity was typically 5% from the measured one (12 crystals, whose mean errors reached 10%), and the static one typically 7% (15, many measured at room temperature, whose mean errors reached 21%)."}, "notes": ["Perturbation theory here doesn't take r²SCAN with spin, so the electronic permittivity is HSE06's, on the same structure.", "The indices and the reflectance, at normal incidence, hold well below the gap and above the vibrations, and the polarisability is by Clausius and Mossotti's relation. A single permittivity is a mean over directions, and the single index and the reflectance follow from the mean electronic permittivity. The principal indices are listed lowest first, and the birefringence is their spread.", "Tensors have x along a and y in the plane of a and b, and a Born tensor is that of the atom at its site's listed position, with a row for each direction of the field. An element's sites are numbered in the structure's order.", "The listed frequencies are harmonic, at Γ and transverse, with each degenerate set given once, and a negative one is imaginary. Stability away from Γ wasn't calculated.", "The remaining notes are on the crystal's structure and ground state.", "In our tests on oxides of divalent Mn or Ni, the gap in r²SCAN with a U was mostly too narrow, by up to 1.8 eV.", "r²SCAN+U can choose the wrong magnetic order, or give one to a crystal that really has none."], "structure": {"cell": {"a": 4.922, "c": 21.393}, "sites": [["Ca", "3a", 0, 0, 0], ["Ni", "6c", 0, 0, 0.1713], ["As", "6c", 0, 0, 0.4179], ["O", "6c", 0, 0, 0.3407], ["O", "18f", 0.0133, 0.3277, 0.1099]], "relaxed_in": "r²SCAN+U (U = 2.4 eV on Ni)", "starting_structure": "a calculated one from the Open Quantum Materials Database"}, "values": {"static_permittivity": null, "electronic_permittivity": 3.48, "ionic_permittivity": null, "refractive_index": 1.87, "principal_refractive_indices": [1.837, 1.881, 1.881], "birefringence": 0.044, "reflectance_below_the_gap": 0.091, "electronic_polarisability_Å3_per_formula_unit": 16.2, "static_permittivity_tensor": null, "electronic_permittivity_tensor": [[3.54, 0, 0], [0, 3.54, 0], [0, 0, 3.37]], "born_charges_e": [{"site": "Ca", "mean": 2.64, "tensor": [[2.62, 0.04, 0], [-0.04, 2.62, 0], [0, 0, 2.69]]}, {"site": "Ni", "mean": 2.13, "tensor": [[2.23, -0.01, 0], [0.01, 2.23, 0], [0, 0, 1.92]]}, {"site": "As", "mean": 3.53, "tensor": [[3.55, -0.03, 0], [0.03, 3.55, 0], [0, 0, 3.51]]}, {"site": "O1", "mean": -1.58, "tensor": [[-1.4, 0.01, 0], [-0.01, -1.4, 0], [0, 0, -1.94]]}, {"site": "O2", "mean": -1.8, "tensor": [[-1.65, -0.31, 0.35], [-0.32, -2.14, 0.51], [0.31, 0.44, -1.61]]}], "infrared_active_frequencies_cm-1": [-96, 94, 143, 266, 272, 375, 376, 447, 455, 754, 770, 895], "permittivity_that_each_adds": null, "other_optical_frequencies_cm-1": [151, 182, 197, 207, 276, 378, 406, 448, 452, 766, 810, 915], "highest_polar_longitudinal_frequency_cm-1": 940}, "ground_state": {"method": "r²SCAN+U", "program": "dft", "energy_above_hull_meV_per_atom": 61, "magnetic_order": "antiferromagnetic"}, "notes_on_the_results": {"notes": ["The static permittivity is too unsure to count as a result. A vibration at Γ is imaginary, at 96i cm⁻¹, so in r²SCAN+U the crystal would distort, unless zero-point motion or heat holds it. The ions' response holds only at a minimum. From the electrons and the real vibrations alone, the static permittivity would be 6.23 in the plane of a and b and 19.4 along c, with a mean of 10.6. That leaves out a polar vibration that came out imaginary or at zero, so a real crystal's value may be far higher for a field along that vibration's dipole.", "The lowest optical vibration's kinetic energy is 69% Ca and 30% O, and the highest one's 79% O and 21% As.", "By site, the lowest vibration's kinetic energy is 69% Ca and 27% O1.", "The structure's symmetry forbids piezoelectricity.", "For comparison, the crystal was relaxed again and calculated wholly in PBEsol, with a U of 6.2 eV on Ni. Its volume there is 0.2% smaller. Its gap on the k-mesh is then 3.00 eV. That gives a mean electronic permittivity of 3.98 and no firm static one, with the lowest vibration at 104i cm⁻¹. That relaxation, and any run in PBEsol with phonons or Berry phases, count in this record's times, but not in its values."]}, "run_times": {"this_property": ["r²SCAN+U finite-difference Γ-point phonons with their ground state (26 atoms, 36 k-points, spin-polarised): 16 min on 16 vCPUs (Intel Xeon).", "r²SCAN+U single point with Berry-phase polarisation, 40 runs (26 atoms, 45 k-points, spin-polarised): 15 to 60 s each on 16 vCPUs, summing to 26 min.", "HSE06 single point (26 atoms, 12 k-points, spin-polarised): 41 s on 16 vCPUs (Intel Xeon).", "HSE06 DFPT permittivity and Born charges with their ground state (26 atoms, 12 k-points, further k-points of its own for the field's response, spin-polarised): 11 min on 32 vCPUs (Intel Xeon).", "PBEsol+U single point, 2 runs (26 atoms, spin-polarised): 14 s (36 k-points) and 31 s (128 k-points) on 16 vCPUs (Intel Xeon).", "PBEsol+U relaxation (26 atoms, 36 k-points, spin-polarised, 6 steps): 20 s on 16 vCPUs (Intel Xeon).", "PBEsol+U single point with band energies, 3 runs (26 atoms, 128 k-points, spin-polarised): from 33 s (bands at 52 k-points) to 91 s (bands at 155 k-points) on 16 vCPUs (Intel Xeon), summing to 3.0 min.", "PBEsol+U DFPT Γ-point phonons, permittivity and Born charges with their ground state (26 atoms, 36 k-points, further k-points of its own for the field's response, spin-polarised): 4.2 min on 16 vCPUs (Intel Xeon).", "Together these used 19 vCPU-hours."]}}